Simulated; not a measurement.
{"material": "amorphous Ge₃₁Sb₂₂Se₄₇", "nominal_atomic_percent": {"Ge": 31.0, "Sb": 22.0, "Se": 47.0}, "how_its_cells_were_made": "A learned potential (a NEP) cooled 6 melts of about 100 atoms (starting temperature 1200 K) at 0.7 K/ps, under 0.3 GPa, and another, PET-MAD, annealed them. VASP, in r²SCAN+rVV10 without spin, then relaxed each glass's atoms and volume at 0 K. The melts were cooled under a load, which was chosen to bring six trial glasses near their measured densities. So fast a quench leaves more disorder than a real glass has, and the composition may really crystallise or unmix.", "cell": "Number 2 of 6. One cell's values scatter about the glass's.", "atoms_in_the_cell": {"Ge": 31, "Sb": 22, "Se": 47}, "structure": {"method": "A learned potential's quench, last relaxed in r²SCAN+rVV10 by our DFT code.", "cubic_cell_side_angstrom": 14.126, "positions_angstrom": {"Ge": [[13.61, 11.3, 7.19], [9.26, 4.76, 13.44], [12.08, 7.59, 14.03], [7.66, 0.2, 3.58], [1.4, 0.41, 11.89], [1.64, 8.54, 7.67], [5.31, 3.46, 6.82], [10.94, 0.09, 1.05], [10.55, 13.35, 5.59], [10.55, 10.9, 11.29], [3.26, 10.11, 4.26], [2.97, 6.56, 11.1], [10.85, 3.79, 0.91], [12.59, 11.15, 13.99], [2.79, 6.32, 8.45], [7.51, 0.37, 7.31], [5.27, 12.24, 1.91], [6.25, 8.5, 2.13], [10.24, 4.13, 11.27], [10.82, 14.03, 8.2], [2.99, 10.5, 6.78], [6.09, 5.85, 9.24], [7.03, 4.91, 4.4], [7.5, 3.1, 12.93], [11.98, 8.75, 9.85], [3.31, 6.01, 4.18], [10.55, 0.88, 3.4], [9.82, 6.11, 9.84], [10.68, 9.55, 5.96], [7.83, 12.89, 9.34], [9.88, 6.95, 2.64]], "Sb": [[5.37, 9.43, 10.35], [9.25, 7.31, 13.77], [4.84, 3.52, 12.86], [4.41, 1.08, 0.26], [4.46, 2.28, 2.95], [8.24, 8.44, 5.7], [2.02, 8.1, 3.02], [0.29, 2.69, 2.86], [10.68, 2.67, 7.8], [3.71, 13.57, 9.35], [13.2, 2.4, 6.28], [8.72, 13.31, 13.88], [12.78, 3.2, 11.08], [0.25, 4.95, 12.81], [1.57, 2.14, 8.35], [6.0, 13.56, 11.17], [2.59, 4.24, 6.68], [5.18, 5.59, 0.74], [2.25, 11.09, 0.61], [12.86, 0.16, 11.37], [12.32, 7.46, 5.53], [8.05, 10.37, 8.55]], "Se": [[4.92, 7.25, 7.69], [12.05, 8.03, 3.0], [5.6, 10.43, 3.71], [10.66, 10.47, 8.2], [2.91, 9.01, 11.08], [0.17, 9.73, 9.16], [8.11, 12.81, 5.58], [9.02, 7.95, 11.13], [4.8, 11.35, 8.28], [9.4, 6.09, 4.97], [8.51, 2.52, 10.82], [13.92, 4.05, 8.87], [5.56, 6.68, 11.42], [13.54, 4.4, 4.62], [5.3, 3.68, 9.3], [13.02, 0.75, 4.09], [7.93, 12.3, 2.05], [13.04, 11.51, 11.67], [9.86, 13.4, 10.6], [8.53, 2.36, 6.39], [10.22, 3.26, 3.16], [0.31, 9.07, 5.64], [0.05, 9.58, 0.59], [1.76, 0.96, 0.08], [1.64, 12.43, 6.76], [12.94, 12.93, 1.32], [5.19, 0.92, 6.99], [2.57, 2.21, 10.83], [5.59, 6.99, 4.1], [2.24, 11.95, 3.09], [2.25, 1.59, 4.14], [2.27, 12.42, 11.25], [3.09, 4.68, 2.04], [7.72, 1.47, 0.58], [5.77, 11.24, 12.28], [8.58, 9.04, 3.13], [11.7, 6.71, 8.49], [10.32, 10.55, 13.87], [8.19, 5.91, 8.12], [13.4, 7.12, 11.88], [11.3, 11.31, 4.46], [3.45, 8.79, 0.89], [13.2, 13.8, 8.81], [11.95, 1.95, 14.02], [12.82, 5.32, 0.9], [5.2, 13.83, 3.81], [7.17, 4.46, 1.95]]}}, "density": {"method": "The volume that VASP's r²SCAN+rVV10 gave after the learned potential's quench.", "known_error": "It was about 4% under the measured density in 32 chalcogenide glasses and films.", "g_per_cm3": 5.09}, "thermal_conductivity": {"method": "Calculated by the harmonic theory of Allen and Feldman, in r²SCAN+rVV10 without spin, by our plane-wave PAW DFT code. That relaxed the cell's atoms again at its volume, to 0.003 eV/Å, and found its force constants by perturbation theory, at 300 eV and Γ. They were interpolated to 4×4×4 wavevectors, with the long-ranged forces of the Born charges. A mode's diffusivity sums its couplings to the others by the heat flux, and we gave that sum's delta function a Gaussian's standard deviation of 0.38 meV, which is four spacings of the lower half of the modes. The modes have Bose–Einstein statistics, and the structure is frozen at every temperature. Anharmonicity, the long free paths of sound waves, any electrons' heat and a film's interfaces are left out.", "known_error": "It usually reads low, and it failed its check on changes. For about 35 chalcogenide glasses and films at room temperature, it gave a median of about 0.75 of the measured value, and 0.6 to 1.15 for eight in ten. Most bulk selenides read about 0.7, as did Ge₂Sb₂Te₅, the best-measured film, while one laboratory's films and two Te-rich glasses mostly read high. It followed the changes among bulk Ge–Ga–Se glasses, but among like tellurides it did worse than assuming none. Other temperatures are unchecked, and many such glasses soften or crystallise below 600 K.", "cautions": ["Some of these results are doubtful; see the notes after them."], "at_300_k_w_per_m_k": 0.181, "along_x_y_and_z_at_300_k_w_per_m_k": [0.198, 0.18, 0.165], "by_temperature_w_per_m_k": {"100 K": 0.165, "150 K": 0.174, "200 K": 0.178, "250 K": 0.18, "300 K": 0.181, "400 K": 0.182, "500 K": 0.183, "600 K": 0.183}, "notes_on_the_results": {"cautions": ["In this cell, some interpolated modes away from Γ are imaginary, and are left out."]}}, "dielectric_response": {"method": "Perturbation theory in r²SCAN+rVV10 by our DFT code, on one shifted k-point, with the ions' part from the harmonic modes at Γ. One soft mode can dominate that part in a cell.", "known_error": "These weren't checked against measurements, and defect levels in a quenched cell's gap can inflate them. In 99 chalcogenide cells the electronic constant was a median 6% above that of a method in VASP, and the static one 9%. In this cell, the program warned that the k-points may be too few for this response.", "electronic_dielectric_constant": 15.0, "static_dielectric_constant": 26.7, "mean_born_charges_e": {"Ge": 1.98, "Sb": 1.75, "Se": -2.13}}, "run_times": ["r²SCAN+rVV10 relaxation, perturbation theory with a field and Allen–Feldman sums in our DFT code (100 atoms): 1,168 s on 16 vCPUs (AMD EPYC)."]}